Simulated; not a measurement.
{"formula": "Li4GeO4", "space_group": "Cmcm", "property": "point defect", "of": {"defect": "Al on Ge's site"}, "method": {"name": "r²SCAN supercell at one k-point, searched from several starting structures in PBEsol, relaxed in VASP, given its energies by single points in our DFT code, corrected for its size, and set against HSE06's band edges", "program": "VASP 6.6.1 for the supercells' structures, with our DFT code for their energies, our DFT code for the band edges and the permittivity, and pydefect 0.10.1 for the correction", "known_error": "Twenty-four acceptors' levels were 0.26 eV from measured ones on average, and mostly too deep, and localised holes were up to 0.8 eV too deep; formation energies were 0.5 eV off for Schottky and Frenkel pairs, nearly all in halides, and a like calculation of neutral oxygen vacancies was 0.8 eV off. All those tests but the oxygen vacancies' had VASP's energies for the supercells, and not our DFT code's. The cells weren't relaxed again in our DFT code, which would usually change the energies only slightly. A capture's relaxation and emission peak are more sensitive to that."}, "notes": ["Charges from +1 to −1 were calculated, in a supercell of 72 atoms whose images lie 9.5 Å apart. There, at one mean-value k-point, away from Γ, VASP relaxed nine defect structures with PBEsol, and then, with r²SCAN, the best at each charge that the defect held. A relaxation stops, often at its first step in the second functional, once it is predicted to gain under 4 meV more in the first or 8 meV in the second, and that gain is counted. One that runs out of steps may have up to 50 meV left. The size correction (after Kumagai and Oba) uses a static permittivity of 6.5 to 7.4 by axis.", "The remaining notes are on the crystal's structure and ground state.", "The gap in r²SCAN is typically 20 to 30% too narrow, by our tests."], "caution": "Some of these results are doubtful; see the notes after them.", "values": {"host_band_gap_eV": 6.19, "stable_charges": [0, -1], "further_charges_may_be_stable": true, "transition_levels": [{"charges": "0/-1", "above_valence_band_eV": 2.35, "below_conduction_band_eV": 3.84, "kind": "hole localised at the defect"}], "formation_energy_with_fermi_level_at_valence_band_top_eV": {"0": 0.97, "-1": 3.31}, "formation_energy_with_fermi_level_in_mid_gap_eV": 0.22, "growth_for_these_energies": {"favours_the_defect": "most", "chemical_potentials_from_elements_at_0_K_eV": {"Al": -7.2, "Ge": -5.04}, "in_equilibrium_with": ["O₂ gas at 1000 K and 1 bar", "solid Li₅AlO₄ from the Materials Project", "solid LiAlO₂ from the Materials Project"]}, "unpaired_electrons": {"0": 1, "-1": 0}, "capture_of_a_carrier": {"charge_before": 0, "captures": "electron", "zero_phonon_line_eV": 3.85, "relaxation_energy_eV": 1.23, "mean_phonon_energy_meV": 74, "huang_rhys_factor": 16.6, "classical_barrier_to_nonradiative_capture_eV": 1.39, "emission_peak_if_radiative_eV": 2.61, "emission_width_at_300_K_eV": 0.75}}, "structure": {"cell": {"a": 7.754, "b": 7.307, "c": 6.038}, "sites": [["Li", "8e", 0.1612, 0, 0], ["Li", "8g", 0.1474, 0.2721, 0.25], ["Ge", "4c", 0, 0.6601, 0.25], ["O", "8f", 0, 0.2042, 0.5067], ["O", "8g", 0.1951, 0.5366, 0.25]], "relaxed_in": "r²SCAN", "starting_structure": "a measured one from the Crystallography Open Database"}, "ground_state": {"method": "r²SCAN", "program": "our DFT code", "energy_above_hull_meV_per_atom": 0, "magnetic_order": "none"}, "notes_on_the_results": {"notes": ["Aligned by the mean electrostatic potential, HSE06's valence-band top lies 0.83 eV below r²SCAN's, and its conduction-band bottom 0.31 eV above r²SCAN's, whose gap is 5.05 eV with the supercell's settings. Unless it is said below, a deep level stays put while those edges move, so its depth changes by that edge's shift.", "The formation energies and levels are from single points in our DFT code with r²SCAN, at the same k-point, on the structures that VASP relaxed: the perfect cell's and the defect's at charges of +1, 0 and −1, and also as the trapped hole distorts it. The elements' energies are our DFT code's too, as the chemical potentials are. The structures, the spins, the orbitals that decide which states count and the relaxation that follows a capture are VASP's. So are r²SCAN's own gap and band edges above, and the energy by which the perfect crystal traps a carrier, which therefore compares only roughly with the energies here.", "At the level (0/−1) the hole is localised on a single O (one with 1 Al and 4 Li neighbours). Its energy is taken from the orbital that it empties, in the distorted cell with that orbital filled, since r²SCAN would spread it out, and moves with the valence-band top from r²SCAN to HSE06. It isn't known whether the defect can turn positive, since no starting structure put a second hole into the first one's distortion.", "At a charge of −1, it has 4 O at 1.77 Å, where Ge had 4 O at 1.77 Å. At a charge of 0 the defect has the localised hole. 75% of its orbital is on one O. The O's bond to Al, of 1.77 Å, lengthens by 0.07 Å, and its 4 bonds to Li, of 1.85 to 2.03 Å, lengthen by between 0.14 and 0.18 Å.", "At a charge of 0 the defect can capture an electron from the conduction-band bottom, which frees 3.85 eV. The atoms then move, by 1.5 amu^½ Å in mass-weighted distance, and give 1.23 eV to phonons, so the emission peaks at 2.61 eV. Of that relaxation, 0.47 eV is the correction for the cell's size, mostly for the ions' polarisation beyond it. The motion and its forces are only those within the cell. By the forces that set off that motion, the phonons' mean energy is 74 meV, and so the Huang–Rhys factor is 17. That makes the band 0.71 eV wide at half its height in the cold, and 0.75 eV at 300 K. The two states' parabolas cross 1.4 eV up, which is the classical barrier to capture without light. Any error in HSE06's gap passes into these energies. Stiff modes rule the phonons' mean energy, so the Huang–Rhys factor is a lower bound. The electron is taken from its band's edge, though by this method it first traps itself in this crystal, by 0.39 eV, which would lower the zero-phonon line by as much. In our tests in GaN, this method's emission peaks were 0.15 to 0.9 eV too low.", "These further numbers aren't settled. A state at a charge of +1 isn't counted, since this method can't put a further, loosely held hole on the same footing as the trapped first one. If it is counted, then by r²SCAN's own states, at +1, 0 and −1, without the trapped one, (+1/0) lies 0.71 eV above the valence-band top.", "By this method a hole also traps itself in the perfect crystal, by 0.81 eV, so no more than the rest of its depth binds it to the defect.", "O₂ is taken as no richer than at 1000 K and 1 bar, and all else is at 0 K. With the Fermi level less than 2.88 eV below the conduction-band bottom its energy is below zero, so it would form until it had pushed the Fermi level back.", "Only the nearest neighbours are listed, so longer bonds may be left out. HSE06 often makes so wide a gap too narrow, by a few tenths of an eV or, in the widest, by over 2 eV, so levels may lie further from one edge or both than is given, and one just inside the true gap may be missed. The edges' error also passes into the formation energies of charged states, and of those with a shallow or localised carrier.", "The remaining notes are on the crystal's structure and ground state.", "Learned potentials relaxed some other structures of this formula and put them higher, and DFT didn't calculate them, so one may still be lower."]}, "run_times": {"this_property": ["Our DFT code, r²SCAN single point (18 atoms, 60 k-points): 8 s on 4 vCPUs (Intel Xeon 6975P-C).", "Our DFT code, HSE06 single point (18 atoms, 32 k-points): 9 s on 16 vCPUs (AMD EPYC 9R45).", "Our DFT code, r²SCAN single point with band energies (18 atoms, 108 k-points, bands at 4 k-points): 9 s on 4 vCPUs (Intel Xeon 6975P-C).", "Our DFT code, r²SCAN DFPT Γ-point phonons, permittivity and Born charges with their ground state (18 atoms, 60 k-points, further k-points of its own for the field's response): 24 s on 16 vCPUs (AMD EPYC).", "pydefect, finite-size charge corrections, 17 runs: 2 to 5 s each on 4 vCPUs, summing to 44 s.", "Our DFT code, r²SCAN single point, 5 runs (72 atoms, 1 k-point): from 12 s (charged cell) to 85 s (spin-polarised) on 4 vCPUs (Intel Xeon), summing to 3.1 min.", "Our DFT code, r²SCAN single point with band energies (18 atoms, 108 k-points, bands at 14 k-points): 18 s on 4 vCPUs (Intel Xeon).", "Its runs, timed or not, include those on the perfect crystal, and any on an element, but not those behind its hull of competing phases."]}}